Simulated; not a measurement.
{"material": "amorphous Al₀.₆Zr₀.₄O₁.₇ on Ge", "family": "amorphous insulators on silicon, germanium and other cubic channels", "design": {"channel": "Ge", "host": "Al", "guest": "Zr", "share": 0.4, "nitrogen": 0}, "what": "band alignment of amorphous Al₀.₆Zr₀.₄O₁.₇ and Ge(001), as the mean of 10 stacks", "method": "A stack is periodic, with two abrupt interfaces on Ge(001), and has no native oxide, interlayer, hydrogen or fixed charge. The insulator has just enough extra anions to take the electrons of the faces' cut bonds. The insulator was melted and quenched between the faces by the learned potential PET-MAD, with every mass set to 25 u, under restraints that keep the channel whole, its back bonds free of anions, the anions apart and the film unpolarised. Then r²SCAN relaxed it for up to about eight steps at one k-point, with the channel's inner planes held, and lined up the two sides by the potentials at their atoms. The insulator's edges are medians over 6 cells of the glass alone, which PET-MAD quenched and r²SCAN relaxed. They are from PBE0 with 1/ε∞ of exact exchange, in one snapshot of PET-MAD's zero-point and 300 K vibrations. The channel's edges are HSE06's at r²SCAN's lattice, with the valence edge raised as spin–orbit coupling raises r²SCAN's. The code is our DFT code, but for the channel's lattice and spin–orbit shift and the glass's ε∞, which are VASP's. The optical permittivity is from r²SCAN in VASP.", "check_against_measurements": {"summary": "This method failed its check, against internal photoemission from one group on 12 channels and photoemission from seven groups on silicon. Between channels, a change in the insulator's conduction edge over the channel's valence edge was 0.68 eV off (root mean square), where 0.5 was allowed and predicting no change gives 0.70. A change of insulator was 0.69 eV off for electrons, against 0.64, and 0.87 for holes, against 0.92. Without silica, both were about twice as far off as predicting no change. Against internal photoemission, the conduction edges of insulators other than silica lay 0.5 eV too low on silicon, on average, and 0.5 eV too high on germanium. Barriers for holes were 0.7 eV too high on average, and Al₂O₃'s and HfO₂'s on silicon 0.9 to 2.3 eV too high. Nine of the alloy channels weren't compared, SiGe among them. The channel's gap, which the barrier for electrons subtracts, is unchecked, as are the density, the permittivity and the bonds.", "properties": {}}, "caveats": ["The potential feels no long-range field, and it sets where the ions near the interface end up, and so the interface's dipole. Melting eight pairs again in r²SCAN moved their mean barriers by up to 0.7 eV, and the standard errors leave that out.", "A stack has a gap if r²SCAN gives it over 0.3 eV at its one k-point. The others are averaged in, and the mean is unsound if they are the majority.", "By our own rule, a cell is partly crystallised if its cations' strongest Bragg peak is over half a perfect crystal's. Glassy ones have 0.15 to 0.4 of it, and some lie between.", "The hybrid's gaps of these glasses can miss those of real films by about 2 eV either way. Silica's is 9.9 eV against a measured 8.9 (Afanas'ev and Stesmans, 2000)."], "against_photoemission": "This very pair wasn't compared. In the check's Al₂O₃ on Ge, the insulator's conduction edge over the channel's valence edge is 0.58 eV above one group's measured value, and the barrier for holes is 0.48 eV above what follows from that group's gap of the insulator. This design may miss by another amount.", "percent_of_stacks_with_a_gap": 90.0, "channel_gap_ev": 0.618, "values": {"electron_barrier_ev": 2.967, "hole_barrier_ev": 3.052, "insulator_gap_ev": 6.637, "density_g_cm3": 4.009, "optical_permittivity": 3.429}, "standard_errors_of_sampling": {"electron_barrier_ev": 0.152, "hole_barrier_ev": 0.128, "insulator_gap_ev": 0.129, "density_g_cm3": 0.057, "optical_permittivity": 0.051}, "standard_deviation_between_stacks_ev": 0.372, "with_the_glass_edges_from": {"r2scan": {"electron_barrier_ev": 2.217, "hole_barrier_ev": 1.758}, "hse06": {"electron_barrier_ev": 2.545, "hole_barrier_ev": 2.552}, "dielectric_dependent_pbe0_at_rest": {"electron_barrier_ev": 2.986, "hole_barrier_ev": 3.24}}, "partly_crystallised_but_counted_with_the_rest": {"stacks": "0 of 10", "cells_of_the_glass": "0 of 6"}, "definitions": "The barrier for holes is the channel's valence edge less the insulator's, and that for electrons is the insulator's conduction edge less the channel's. By our own rule, the glass's valence edge passes over one filled level for every 20 anions, which in oxides usually puts it 0.2 to 0.7 eV under the highest, and with nitrogen can put it further. Its conduction edge passes over up to as many empty levels that are spread over fewer than ten atoms.", "run_times": ["r²SCAN and HSE06 on the channel's crystal in our DFT code (8 atoms): 44 s on 16 vCPUs (Intel Xeon).", "melt, quench and vibrations of the glass with PET-MAD, 6 runs (108 atoms): 985 to 3,198 s each on 4 vCPUs (AMD EPYC, Intel Xeon).", "r²SCAN relaxation of the glass in our DFT code, 6 runs (108 atoms): 69 to 282 s each on 16 vCPUs (AMD EPYC, Intel Xeon).", "levels of the glass in our DFT code, once with HSE06 and twice with dielectric-dependent PBE0, 6 runs (108 atoms): 236 to 320 s each on 16 vCPUs (AMD EPYC).", "melt and quench of the insulator on the channel with PET-MAD, 10 runs (239 atoms): 678 to 1,174 s each on 16 vCPUs (AMD EPYC, Intel Xeon).", "r²SCAN relaxation of the stack in our DFT code, 10 runs (239 atoms): 164 to 613 s each on 16 vCPUs (AMD EPYC, Intel Xeon)."]}